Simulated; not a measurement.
{"series": "The hops that limit the travel of guests with a vacancy of Y in bixbyite Y2O3, at the charge -3", "what_changes": "the guest", "about": "These values are gathered from the members' own records, and the series may have further members that aren't given here. A pair of members is compared in the methods that have both. The methods disagree on it if two put it in opposite orders, each by more than any stated margin, and it's otherwise too close to tell if one is within that margin. Signs are counted likewise. A percentage is null where the mean size is within the margin. Agreement between methods doesn't show that they're right.", "quantities": [{"quantity": "the migration volume, in Å³", "methods_and_checks": ["Plane-wave PAW DFT, from supercells' stresses, with each method on its own lattice. This kind missed its check against measurements. The main methods missed five measured migration volumes, all small, by 93% of their mean size on average. Only one was in a host with a gap, germanium, where r²SCAN has the right sign but over twice the size. No saddle's anisotropy was checked. A migration volume can depend on the supercell's size, mostly in oxides and Ge. In r²SCAN a larger supercell changed 13 of 77 migration volumes by over 10% and 0.5 Å³, with a median of 19% among those. Ten of them were among the 32 in oxides, and two among the five in Ge."], "members": [{"member": "Al on a site of Y paired with a vacancy of Y", "note": "The atom that moves most is Y."}, {"member": "B on a site of Y paired with a vacancy of Y", "note": "The atom that moves most is Y.", "r²SCAN": 4.2, "HSE06": 4.5, "PBEsol": 4.4}, {"member": "Fe on a site of Y paired with a vacancy of Y", "note": "The atom that moves most is Y."}, {"member": "Ga on a site of Y paired with a vacancy of Y", "note": "The atom that moves most is Y."}, {"member": "In on a site of Y paired with a vacancy of Y", "note": "The atom that moves most is Y."}, {"member": "La on a site of Y paired with a vacancy of Y", "note": "The atom that moves most is Y."}, {"member": "Sc on a site of Y paired with a vacancy of Y", "note": "The atom that moves most is Sc."}]}]}